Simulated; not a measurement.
{"formula": "MnFeV4O12", "space_group": "C2", "property": "vacancy", "of": {"defect": "Fe vacancy", "charge": 0}, "method": {"name": "r²SCAN+U (U = 1.7 eV on Mn, 2.5 eV on Fe and 1 eV on V) supercell, relaxed in a fixed cell", "program": "dft", "known_error": ""}, "notes": ["It is in a ferromagnetic supercell of 72 atoms that repeats every 10.0 Å.", "With a U, the energy of elemental Fe has a shift that is fitted to measured formation enthalpies.", "In the compound the chemical potential of Fe is at most its element's, and wherever it is lower, the vacancy costs less by as much.", "Only the neutral defect was calculated, though in a crystal with a gap a charged one may cost less.", "The remaining notes are on the crystal's structure and ground state.", "In our tests on oxides, the gap in r²SCAN with a U missed measured ones by 0.5 eV on average, and was about as often too wide as too narrow.", "r²SCAN+U can choose the wrong magnetic order, or give one to a crystal that really has none."], "caution": "Some of these results are doubtful; see the notes after them.", "structure": {"cell": {"a": 10.046, "b": 9.096, "c": 5.819, "beta": 110.56}, "sites": [["Mn", "2a", 0, -0.0004, 0], ["Fe", "2b", 0, 0.8239, 0.5], ["V", "4c", 0.2008, 0.5004, 0.4911], ["V", "4c", 0.2025, 0.3221, 0.9941], ["O", "4c", 0.1189, 0.8346, 0.8891], ["O", "4c", 0.1198, 0.9904, 0.399], ["O", "4c", 0.1374, 0.4165, 0.1986], ["O", "4c", 0.1404, 0.4039, 0.6992], ["O", "4c", 0.1437, 0.6714, 0.4689], ["O", "4c", 0.1508, 0.1493, 0.9745]], "relaxed_in": "r²SCAN+U (U = 1.7 eV on Mn, 2.5 eV on Fe and 1 eV on V)", "starting_structure": "a calculated one from the Materials Project"}, "values": {"formation_energy_with_its_atom_put_in_its_element_eV": 2.97, "element_as": "Fe's fitted energy", "change_of_net_moment_muB": -2.0}, "ground_state": {"method": "r²SCAN+U", "program": "dft", "energy_above_hull_meV_per_atom": 8, "magnetic_order": "ferromagnetic"}, "notes_on_the_results": {"notes": ["Those differ slightly, which adds to the error of any difference between the runs, and can by itself fail a check.", "Relaxing moves the nearest atoms: 6 O by 0.25 Å outwards on average.", "The crystal's gap in r²SCAN+U is 1.27 eV, and the vacancy leaves 3.0 empty states in it, about 0.9 eV above the valence band. Further empty levels lie down to about 0.3 eV under the conduction band.", "If Fe's charge in the crystal is +2, as was assumed, its vacancy leaves two holes. A U can hold them on single atoms, so relaxations were started with them on chosen atoms, and with none chosen. In the lowest, they go mainly to 2 Fe at 6.8 Å from the empty site. The moment within those atoms' spheres is 4.0 μB, against 3.4 in the crystal. Of the two starts, one ended in that state. The start on 1 Fe at 5.8 Å and 1 Fe at 6.8 Å ended with them on 1 Fe at 5.8 Å and 1 Fe at 6.8 Å, 0.17 eV higher. No start put a lone hole on a single anion. Other placements may be lower.", "A learned potential (PET-OMat) gave DFT its first guess, and found no other low minimum by pushing the atoms around this vacancy. Four further starting structures for DFT had a new bond between two of the vacancy's anions, or one anion moved into the empty site. Those gave no clearly lower form. Also relaxed: the same site from a starting structure with bonded anions, 0.16 eV higher (its largest move is O's 0.30 Å)."]}, "run_times": {"this_property": ["The learned potential PET-OMat, relaxations of a supercell with a vacancy (71 atoms, 1 defect position): 2.4 min on 16 vCPUs (Intel Xeon).", "r²SCAN+U single point, 5 runs (spin-polarised): from 15 s (18 atoms, 108 k-points) to 4.0 min (71 atoms, 6 k-points) on 16 vCPUs, summing to 8.6 min.", "r²SCAN+U single point (18 atoms, 24 k-points, spin-polarised): 22 s on 4 vCPUs (Intel Xeon).", "r²SCAN+U relaxation in a fixed cell, 11 runs (6 k-points, spin-polarised): from 64 s (72 atoms, 6 steps) to 11 min (71 atoms, 20 steps) on 16 vCPUs, summing to 47 min.", "r²SCAN+U single point, 2 runs (71 atoms, 6 k-points, spin-polarised): 5.9 to 35 min each on 16 vCPUs (AMD EPYC).", "Together these used 26 vCPU-hours.", "Its runs, timed or not, include those on the perfect crystal, but not any shared ones behind its element's energy."]}}